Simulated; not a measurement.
{"formula": "K2PuBr6", "space_group": "C2/m", "property": "relaxed structure and formation energy", "method": {"name": "r²SCAN+rVV10", "program": "dft", "known_error": "On compounds of Pa to Cm in our tests, with or without rVV10, it missed over 50 measured formation enthalpies by 0.07 to 0.08 eV per atom and 147 volumes by 2.2% on average."}, "notes": ["A learned potential took the relaxation's first steps, and DFT finished it. No distortion of lower symmetry was looked for, except any that an order of spins or orbitals brings, so the crystal may be unstable against one.", "The values with spin–orbit coupling rest on a further run, with no atom moved and the spins started along c. All the others leave it out. With Pa to Cm we haven't tested the coupling's effect on the formation energy against measurement, and it can differ much between functionals and between programs.", "The hull is built from a list of measured and predicted phases of these elements, in the same method. Most of those were relaxed by a learned potential and then loosely by DFT, which in a few left the potential's cell as it was.", "In our tests the cohesive energies of Th to Cm missed by up to 1 eV per atom.", "The density takes Pu's mass number as 244.", "A label such as Br1 counts that element's sites, in the structure's order.", "The formation energy is relative to bcc K, distorted δ-Pu (not its usual form, antiferromagnetic in r²SCAN+rVV10, unlike the real metal) and solid Br₂.", "A partly filled 5f shell has several states in r²SCAN, and a calculation can end in one that is up to 0.1 eV per atom above the lowest, with another gap and another ranking of the magnetic orders.", "The moments on plutonium are the spins alone, without the orbital moment, which opposes the spin and is usually as large or larger. The real moments on plutonium, and their order, may be quite different, or they may vanish.", "Plutonium has no stable isotope, so this crystal is radioactive.", "r²SCAN+rVV10 can choose the wrong magnetic order, or give one to a crystal that really has none."], "caution": "Some of these results are doubtful; see the notes after them.", "structure": {"cell": {"a": 12.897, "b": 7.46, "c": 7.713, "beta": 124.48}, "sites": [["K", "4i", 0.2371, 0, 0.7246], ["Pu", "2a", 0, 0, 0], ["Br", "4i", 0.2528, 0, 0.1649], ["Br", "8j", 0.0477, 0.2529, 0.2964]], "relaxed_in": "r²SCAN+rVV10", "before_relaxation": {"source": "a calculated one, made by putting other elements into a structure from the Materials Project or the Crystallography Open Database and relaxing it with the learned potential PET-OMat", "space_group": "C2/m", "cell": {"a": 13.566, "b": 7.853, "c": 7.86, "beta": 125.25}, "sites": [["K", "4i", 0.2471, 0, 0.7252], ["Pu", "2a", 0, 0, 0], ["Br", "4i", 0.2396, 0, 0.1418], ["Br", "8j", 0.0513, 0.2464, 0.2914]]}}, "values": {"formation_energy_eV_per_atom": -1.801, "energy_above_hull_meV_per_atom": 13, "cohesive_energy_eV_per_atom": 3.4, "band_gap_eV": 0.94, "gap_is_direct": false, "least_direct_gap_eV": 1.06, "density_g_per_cm3": 4.35, "volume_Å3_per_atom": 33.99, "magnetic_order": "ferromagnetic", "kind_of_order_is_decided_in_this_method": false, "net_moment_μB_per_formula_unit": 4.0, "formation_energy_with_spin_orbit_eV_per_atom": -1.811, "band_gap_with_spin_orbit_eV": 0.9, "dimensions_of_bonding": 3, "is_polar": false, "nearest_neighbours_Å": {"Pu–Br": 2.75, "K–Br": 3.29}, "neighbours": {"K": "9 Br at 3.29 to 4.05 Å [3 more Br at 4.35 to 4.44 Å]", "Pu": "6 Br at 2.75 Å [PuBr₆ octahedron, angles 87 to 93°]", "Br1": "1 Pu at 2.75 Å and 3 K (1 at 3.29 and 2 at 3.81 Å)", "Br2": "1 Pu at 2.75 Å and 3 K (1 at 3.36, 1 at 3.41 and 1 at 4.05 Å)"}, "lowest_mixture_of_other_formulas": [{"formula": "K2PuBr5", "space_group": "Pnma", "share_of_atoms": 0.711, "formation_energy_eV_per_atom": -2.012, "structure_is_by_analogy": true}, {"formula": "KBr3", "space_group": "Pnma", "share_of_atoms": 0.178, "formation_energy_eV_per_atom": -1.036, "structure_is_by_analogy": true}, {"formula": "PuBr4", "space_group": "C2/c", "share_of_atoms": 0.111, "formation_energy_eV_per_atom": -1.583, "structure_is_by_analogy": true}], "energy_above_that_mixture_meV_per_atom": -10}, "notes_on_the_results": {"notes": ["Another state ties with parallel spins, which are shown by convention.", "The crystal lies 13 meV per atom above another structure of this formula, one from Alexandria in space group P2_1/c. That structure has a formation energy of −1.814 eV per atom and 33.9 Å³ per atom, and is listed with 18 atoms in its primitive cell. On its own mesh of k-points, that structure's gap is 1.1 eV in r²SCAN+rVV10 (a full calculation may find another magnetic order, and a gap that differs by about 1 eV).", "The magnetic order is undecided, since the lowest states are too close to rank with confidence. The spins lie 7.4 Å or more apart and hardly couple, so they would be paramagnetic at all but the lowest temperatures.", "The gap depends on the order: in r²SCAN+rVV10 and on the same k-points, another state, with opposed spins and no net moment, has a gap that is 0.07 eV wider.", "The band gap is indirect, from Γ to the zone-boundary point k = (0, 0, 0.5). Both edges of the gap belong to the majority spin. The least direct gap within one spin lies at Γ. r²SCAN puts the filled 5f levels of plutonium too high and the empty ones too low, so the real gap may be much wider than r²SCAN's, as it was by 1.5 to 2 eV in our tests of three dioxides. Here k is in the reciprocal axes of the conventional cell."]}, "run_times": {"relaxation_and_ground_state": ["The learned potential PET-OMat, first guess at the structure, which DFT may not use (9 atoms): 10 s on 4 vCPUs (Intel Xeon).", "r²SCAN+rVV10 single point, 2 runs (9 atoms, spin-polarised): 50 s (4×4×4 k-mesh, light settings) and 1.9 min (3×3×3 k-mesh) on 4 vCPUs.", "r²SCAN+rVV10 single point, 8 runs (spin-polarised): from 15 s (9 atoms, 72 k-points, light settings) to 51 s (18 atoms, 64 k-points) on 16 vCPUs (AMD EPYC), summing to 4.0 min.", "r²SCAN+rVV10 relaxation, 2 runs (9 atoms, spin-polarised): 44 s (4×4×4 k-mesh, 2 steps) and 1.9 min (3×3×3 k-mesh, 12 steps) on 16 vCPUs (AMD EPYC).", "r²SCAN+rVV10 single point with band energies, 3 runs (9 atoms, spin-polarised): from 21 s (48 k-points, bands at 16 k-points) to 66 s (128 k-points, bands at 134 k-points) on 16 vCPUs, summing to 2.0 min.", "r²SCAN+rVV10+SOC single point with band energies (9 atoms, 48 k-points, bands at 16 k-points): 3.5 min on 16 vCPUs (AMD EPYC).", "Together these used 3.5 vCPU-hours."]}}